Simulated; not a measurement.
{"formula": "P4O10", "space_group": "R3c", "property": "relaxed structure and ground state", "method": {"name": "PBE+D3", "program": "dft", "in_general": "The crystal is relaxed with density functional theory in a plane-wave PAW code, using PBE+D3, with spin. That is PBE, a GGA functional, with the D3(BJ) correction for dispersion forces. DFT starts from a learned potential's guess (PET-MAD or PET-OMat) where that lies near the starting structure, and from the starting structure too where the guess goes far. A few collinear magnetic orders are tried wherever a moment survives, and the relaxation keeps the starting symmetry unless such an order lowers it. All this is at 0 K, for perfectly ordered crystals, without zero-point energy, spin–orbit coupling or a Hubbard U."}, "notes": ["Its formula, as written here, counts as 2 formula units."], "structure": {"cell": {"a": 10.172, "c": 13.624}, "sites": [["P", "6a", 0, 0, 0], ["P", "18b", 0.0061, 0.1635, 0.1698], ["O", "6a", 0, 0, 0.3936], ["O", "18b", 0.0078, 0.1471, 0.0516], ["O", "18b", 0.0109, 0.3003, 0.2053], ["O", "18b", 0.1462, 0.0056, 0.7028]], "relaxed_in": "PBE+D3", "starting_structure": "a measured one from the Crystallography Open Database", "before_relaxation": {"space_group": "R3c", "cell": {"a": 10.229, "c": 13.526}, "sites": [["P", "6a", 0, 0, 0], ["P", "18b", 0.0152, 0.1641, 0.1688], ["O", "6a", 0, 0, 0.3883], ["O", "18b", 0.0169, 0.1468, 0.0515], ["O", "18b", 0.0275, 0.2974, 0.207], ["O", "18b", 0.1417, 0.0169, 0.7004]]}}, "values": {"volume_Å3_per_atom": 14.53, "density_g_per_cm3": 2.32, "formation_energy_eV_per_atom": -1.925, "band_gap_eV": 5.56, "least_direct_gap_eV": 5.59, "magnetic_order": "none"}, "measured": ["Measured at an unlisted temperature: a = 10.229 Å and c = 13.526 Å (Cruickshank, Acta Crystallographica 17, 677, 1964; COD 2310555). The relaxed volume is 0.4% smaller. In the measured cell, the relaxed fractional coordinates put every atom within 0.19 Å of its measured place. One P atom's 4 nearest O in the measured crystal lie at a mean of 1.53 Å, and in the relaxed one the same atoms lie at a mean of 1.58 Å. Either the calculation or the measurement may be at fault, since published coordinates are often much less sure than the cell."], "notes_on_the_results": {"notes": ["Relaxed P₄O₁₀ (its formula unit is taken as P₂O₅): space group R3c, 28 atoms in the primitive cell, 14.53 Å³ per atom, 2.32 g/cm³", "Neighbours: P1 has 4 O (1 at 1.45 and 3 at 1.62 Å). P2 has 4 O (1 at 1.45 and 3 at 1.62 Å). O1 has 1 P at 1.45 Å. O2 has 2 P at 1.62 Å (122° apart). O3 has 1 P at 1.45 Å. O4 has 2 P at 1.62 Å (122° apart).", "The strongest bonds, judged by their lengths, form separate P₄O₁₀ groups, and the shortest contact between those is O–O at 2.98 Å.", "DFT ends in this structure both from the starting structure and from a learned potential's guess.", "Formation energy: −1.925 eV per atom, from black P (space group Cmce; measured enthalpies usually start from red P or else from white P, which lies higher) and O₂ molecules.", "Magnetism: no moments survive from a start with parallel spins.", "Band gap (PBE+D3): 5.56 eV, indirect, from a point near k = (0.08, 0.5, 0.21) to Γ. The least direct gap is 5.59 eV, at Γ. Here k is in the reciprocal axes of the conventional cell."]}, "run_times": {"this_calculation": ["PBE+D3 single point, 2 runs (28 atoms, 3×3×3 k-mesh, spin-polarised): 11 to 12 s each on 4 vCPUs (AMD EPYC).", "PBE+D3 relaxation, 3 runs (28 atoms, 3×3×3 k-mesh): from 10 s (5 steps) to 43 s (8 steps) on 4 vCPUs, summing to 87 s.", "PBE+D3 relaxation (28 atoms, 108 k-points, 2 steps): 8 s on 16 vCPUs (AMD EPYC).", "PBE+D3 single point with band energies, 2 runs (28 atoms, 3×3×3 k-mesh): 35 s (bands at 14 k-points) and 36 s (bands at 24 k-points) on 4 vCPUs (Intel Xeon).", "s-dftd3, D3 dispersion energies at several volumes (28 atoms): 1 s on 4 vCPUs (Intel Xeon).", "Together these used 14 vCPU-minutes."]}}